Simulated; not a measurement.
{"material": "amorphous Zn₈₀W₂₀ oxide", "nominal_atomic_percent": {"O": 58.33, "W": 8.33, "Zn": 33.33}, "how_its_cells_were_made": "The learned potential PET-MAD-S 1.6 cooled 6 melts of about 96 atoms (starting temperature 3600 to 4200 K) at 80 to 91 K/ps, with its pressure corrected to DFT's, to 45% of their starting temperature, and then to 300 K in a few ps. VASP, in r²SCAN+rVV10 without spin, then relaxed each glass's atoms and volume at 0 K. Springs kept the hot anions from pairing. So fast a quench leaves more disorder than a real glass has, and the composition may really crystallise or unmix.", "cell": "Number 3 of 6. One cell's values scatter about the glass's.", "atoms_in_the_cell": {"O": 56, "W": 8, "Zn": 32}, "structure": {"method": "A learned potential's quench, last relaxed in r²SCAN+rVV10 by our DFT code.", "cubic_cell_side_angstrom": 10.778, "positions_angstrom": {"O": [[5.91, 3.14, 9.73], [9.24, 10.55, 2.18], [3.26, 1.68, 9.06], [8.31, 1.78, 10.45], [10.46, 8.8, 10.65], [9.31, 7.04, 1.85], [2.18, 8.03, 8.53], [2.17, 7.42, 1.21], [8.55, 6.89, 9.56], [5.88, 0.85, 7.26], [2.51, 10.45, 4.04], [5.19, 3.95, 3.41], [7.1, 7.13, 6.34], [5.61, 10.74, 10.29], [4.04, 6.71, 6.77], [4.43, 7.59, 10.56], [1.96, 8.02, 5.4], [10.02, 8.16, 7.77], [10.56, 0.68, 10.74], [9.78, 7.6, 5.18], [0.83, 6.07, 3.31], [2.79, 4.99, 9.03], [1.13, 5.22, 6.42], [2.2, 3.28, 3.4], [0.35, 10.45, 5.9], [7.98, 5.18, 4.01], [10.47, 3.29, 5.3], [8.78, 2.35, 7.31], [5.79, 4.61, 6.31], [5.96, 5.8, 8.81], [5.64, 8.51, 8.04], [5.38, 7.03, 3.0], [0.37, 8.85, 2.39], [3.11, 2.96, 6.35], [7.5, 8.49, 3.39], [7.69, 9.02, 10.73], [0.47, 3.08, 8.33], [6.79, 2.34, 1.57], [8.85, 4.06, 10.2], [6.36, 10.64, 2.86], [3.78, 1.7, 1.58], [5.15, 9.16, 5.07], [3.14, 10.31, 6.83], [1.23, 3.0, 0.34], [2.07, 10.15, 0.46], [9.21, 5.06, 7.39], [7.79, 1.92, 4.4], [0.96, 0.94, 2.4], [8.35, 9.94, 8.52], [4.58, 1.6, 4.55], [6.93, 5.0, 0.97], [9.6, 3.13, 2.2], [7.99, 10.27, 5.74], [4.35, 9.3, 2.2], [3.63, 5.08, 0.9], [0.27, 5.82, 0.48]], "W": [[0.51, 7.04, 1.87], [1.96, 9.78, 5.55], [5.73, 6.21, 7.1], [10.05, 3.54, 7.05], [9.2, 8.53, 9.38], [0.47, 10.46, 1.27], [7.21, 3.39, 0.12], [5.64, 8.9, 3.4]], "Zn": [[2.14, 6.28, 7.72], [5.85, 8.71, 9.98], [1.75, 3.8, 5.19], [1.87, 4.79, 10.74], [6.49, 9.64, 6.79], [3.8, 3.65, 2.12], [3.78, 8.62, 7.76], [3.0, 1.41, 3.38], [10.3, 2.63, 10.16], [8.59, 6.92, 3.84], [4.58, 3.57, 5.2], [4.06, 6.92, 1.59], [5.12, 1.36, 9.01], [0.69, 3.03, 2.25], [2.6, 3.24, 8.21], [4.17, 1.19, 6.38], [9.58, 9.35, 6.18], [8.76, 1.52, 1.63], [2.61, 8.44, 10.33], [2.59, 1.59, 0.03], [6.42, 5.32, 2.95], [7.45, 1.41, 6.26], [8.86, 3.51, 3.93], [8.14, 10.75, 3.86], [8.42, 8.83, 1.69], [4.43, 5.64, 9.96], [7.53, 0.15, 9.97], [8.95, 6.78, 6.75], [6.09, 2.07, 3.43], [0.63, 6.6, 5.22], [5.06, 0.27, 1.32], [8.96, 5.76, 0.34]]}}, "density": {"method": "The volume that VASP's r²SCAN+rVV10 gave after the learned potential's quench.", "known_error": "It was 4% from the measured density (root mean square) in 45 oxide glasses and dense films.", "g_per_cm3": 5.91}, "thermal_conductivity": {"method": "Calculated by the harmonic theory of Allen and Feldman, in r²SCAN+rVV10 without spin, by our plane-wave PAW DFT code. That relaxed the cell's atoms again at its volume, to 0.003 eV/Å, and found its force constants by perturbation theory, at 500 eV and Γ. They were interpolated to 4×4×4 wavevectors, with the long-ranged forces of the Born charges. A mode's diffusivity sums its couplings to the others by the heat flux, and we gave that sum's delta function a Gaussian's standard deviation of 1 meV, which is four spacings of the lower half of the modes. The modes have Bose–Einstein statistics, and the structure is frozen at every temperature. Anharmonicity, the long free paths of sound waves, any electrons' heat and a film's interfaces are left out.", "known_error": "It usually reads low, and it failed its check on films. For about 55 bulk oxide glasses at room temperature, it gave a median 0.8 of the measured value, and 0.65 to 1.1 for eight in ten. About a quarter of those were measured as diffusivities, which we multiplied by our own heat capacities. For 19 oxide and nitride films the median was 0.8 too, but that range was 0.5 to 1.6, and it predicted the changes between one laboratory's films no better than assuming none. In–Zn and In–Ga–Zn oxides read 0.45 to 0.75, and no oxide of Hf or Zr could be checked. Other temperatures are nearly unchecked, and the cold values can be much lower still, as Si₃N₄'s was at 100 K.", "at_300_k_w_per_m_k": 0.55, "along_x_y_and_z_at_300_k_w_per_m_k": [0.526, 0.556, 0.57], "by_temperature_w_per_m_k": {"100 K": 0.345, "150 K": 0.429, "200 K": 0.485, "250 K": 0.523, "300 K": 0.55, "400 K": 0.585, "500 K": 0.604, "600 K": 0.615}}, "dielectric_response": {"method": "Perturbation theory in r²SCAN+rVV10 by our DFT code, on a shifted 2×2×2 mesh, with the ions' part from the harmonic modes at Γ. One soft mode can dominate that part in a cell.", "known_error": "These weren't themselves checked against measurements. In 356 oxide cells both constants were a median 2% above those of a method in VASP, whose static constant erred by about 25% against measured oxides. That one was 1.6 to 1.8 times too high for five of nine films with much La or Zr, and only 0.4 to 0.6 of the four highest measured constants, those of Nb₂O₅, SrTa₂O₆, LaLuO₃ and a bismuth borate.", "electronic_dielectric_constant": 3.88, "static_dielectric_constant": 12.1, "mean_born_charges_e": {"O": -1.93, "W": 4.86, "Zn": 2.15}}, "run_times": ["r²SCAN+rVV10 relaxation, perturbation theory with a field and Allen–Feldman sums in our DFT code (96 atoms): 438 s on 16 vCPUs (AMD EPYC)."]}